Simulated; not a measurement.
{"formula": "Au4InSnSb2", "space_group": "I4/mmm", "property": "electric field gradients and quadrupole couplings", "method": {"name": "r²SCAN", "program": "dft", "known_error": "These runs use's own PAW data, which differ from the ground state's."}, "notes": ["The gradients are for atoms at rest. Vzz is the tensor's principal value of largest size. A coupling is the size of eQVzz/h, for the isotope's tabulated quadrupole moment Q (Stone, IAEA, INDC(NDS)-0833, 2021). A site's number counts its element's sites in the structure's order.", "Spin–orbit coupling is left out, which can move the gradients at and beside Au, In, Sn and Sb. In our tests it moved some heavy elements' by next to nothing, and Bi's in Bi₂Se₃ by over half."], "caution": "Some of these results are doubtful; see the notes after them.", "structure": {"cell": {"a": 5.676, "c": 11.46}, "sites": [["Au", "4c", 0, 0.5, 0], ["Au", "4e", 0, 0, 0.2492], ["In", "2a", 0, 0, 0], ["Sn", "2b", 0, 0, 0.5], ["Sb", "4d", 0, 0.5, 0.25]], "relaxed_in": "r²SCAN", "starting_structure": "a calculated one from the Alexandria database"}, "values": {"sites": {"Au1": {"Vzz_1e21_V_per_m2": 5.75, "asymmetry": 0.57, "Vzz_axis": "at right angles to c (towards a neighbouring In)", "isotope": "197Au", "quadrupole_coupling_size_MHz": 76.1, "highest_NQR_line_MHz": 40.1}, "Au2": {"Vzz_1e21_V_per_m2": 15.4, "asymmetry": 0.0, "Vzz_axis": "along c (along its bonds to In and Sn)", "isotope": "197Au", "quadrupole_coupling_size_MHz": 204, "highest_NQR_line_MHz": 102}, "In": {"Vzz_1e21_V_per_m2": 4.54, "asymmetry": 0.0, "isotope": "115In", "quadrupole_coupling_size_MHz": 84.8, "highest_NQR_line_MHz": 14.1}, "Sn": {"Vzz_1e21_V_per_m2": 10.1, "asymmetry": 0.0}, "Sb": {"Vzz_1e21_V_per_m2": 4.26, "asymmetry": 0.0, "isotope": "121Sb", "quadrupole_coupling_size_MHz": 55.9, "highest_NQR_line_MHz": 16.8}}}, "ground_state": {"method": "r²SCAN", "program": "dft", "energy_above_hull_meV_per_atom": 39, "magnetic_order": "none"}, "notes_on_the_results": {"notes": ["By Löwdin's projections in the DFT code, Au1's d orbitals hold 9.62 electrons, and dxy + dx²−y² − (dxz + dyz)/2 − dz² is −0.02, with z along the axis of Vzz; Au2's d orbitals hold 9.62 electrons, and dxy + dx²−y² − (dxz + dyz)/2 − dz² is −0.02, with z along the axis of Vzz. These counts move charge from anions to cations, so they compare only between sites with like neighbours, and to about 0.03 electron. A positive imbalance makes Vzz more positive, but uneven p orbitals, which aren't counted, often outweigh it.", "The gradient at Au1 and Au2 is less sure than the known error says. Those of linear gold(I) were 11 to 38% too small, and those of square-planar gold(III) up to 1.9 mm/s off, most of all where the measured one is near zero.", "At In, Sn and Sb, a coarser mesh of k-points may change the gradient by up to a quarter, or by 0.04 × 10²¹ V/m² where it is small.", "The remaining notes are on the crystal's structure and ground state.", "The crystal's relaxation began in space group Fmmm with 8 atoms in the primitive cell, and ended within 0.03 Å of the higher symmetry of space group I4/mmm."]}, "run_times": {"this_property": ["r²SCAN single point with electric field gradients (8 atoms, 2,000 k-points): 2.1 min on 4 vCPUs (Intel Xeon).", "r²SCAN single point with electric field gradients on a coarser k-mesh as a check (8 atoms, 1,024 k-points): 75 s on 4 vCPUs (Intel Xeon).", "r²SCAN single point (8 atoms, 432 k-points): 30 s on 4 vCPUs (AMD EPYC).", "Together these used 16 vCPU-minutes."]}}